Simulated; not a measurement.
{"formula": "CoBrF2", "space_group": "C2/m", "property": "band gap", "method": {"name": "HSE06, without phonons or spin–orbit coupling", "program": "dft", "known_error": "In our tests HSE06 left no gap in two magnets that are measured to have one of about 1 eV or more."}, "notes": ["The calculation keeps the crystal's symmetry, so it could miss a gap that needs orbitals or charges to order, or atoms to pair.", "The remaining notes are on the crystal's structure and ground state.", "r²SCAN+U+rVV10 can choose the wrong magnetic order, or give one to a crystal that really has none.", "With a U, an order of the d orbitals can distort a crystal far more than it really does."], "caution": "The crystal's structure or ground state is in some doubt; see the notes after the results.", "values": {"band_gap_eV": 0.0, "sizes_of_the_largest_moments_within_atomic_spheres_μB": {"Co": 2.65}}, "structure": {"cell": {"a": 5.567, "b": 2.992, "c": 7.806, "beta": 91.03}, "sites": [["Co", "2a", 0, 0, 0], ["Br", "2c", 0, 0, 0.5], ["F", "4i", 0.3257, 0, 0.8756]], "relaxed_in": "r²SCAN+U+rVV10 (U = 2.3 eV on Co)", "starting_structure": "a calculated one from the Alexandria database"}, "ground_state": {"method": "r²SCAN+U+rVV10", "program": "dft", "energy_above_hull_meV_per_atom": 191, "band_gap_eV": 0.0, "magnetic_order": "ferromagnetic", "kind_of_order_is_decided_in_this_method": false}, "notes_on_the_results": {"notes": ["Neither spin has a gap at the Fermi level in HSE06.", "The remaining notes are on the crystal's structure and ground state.", "The crystal's relaxation began in space group R-3m with 4 atoms in the primitive cell, and didn't keep that symmetry.", "The magnetic order is undecided, since the lowest states are too close to rank with confidence.", "The crystal comes out as a metal with its U, which suits insulators: a U favours moments, and an order of charges or orbitals that would open a gap can be missed."]}, "run_times": {"this_property": ["HSE06 single point with band energies, 2 runs (4 atoms, 225 k-points, bands at 7 k-points, spin-polarised): 30 to 34 s each on 16 vCPUs (Intel Xeon).", "PBEsol+U single point, 2 runs (4 atoms, 50 k-points, spin-polarised): 4 to 8 s each on 4 vCPUs (Intel Xeon).", "PBEsol+U search for the lowest filling of the orbitals (4 atoms, 50 k-points, spin-polarised, light settings): 10 s on 4 vCPUs (Intel Xeon).", "Together these used 19 vCPU-minutes."]}}